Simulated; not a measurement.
{"reaction": "ZnHBr → ZnH + Br", "what": "Loss of Br from bromohydridozinc as a radical, in the gas", "about": "Each species is calculated as one uncharged molecule in vacuum, in its lowest form found, whatever its form in a real solid, liquid or vapour. Molecules are chosen to fill series, and some have never been made.", "series": ["Loss of Br from MHBr as a radical, in the gas", "Loss of X from ZnHX as a radical, in the gas", "Loss of Br from ZnBrZ as a radical, in the gas"], "method": {"program": "The DFT code, in Gaussian basis sets, with all electrons and scalar relativity (X2C).", "structures": "Shapes, conformers and spins were searched with the learned potential OrbMol-v2. The lowest few of each spin were then relaxed in PBE0-D3(BJ), which also gave the harmonic vibrations. That used x2c-TZVPPall on C and H, and the energies' basis on other atoms.", "energies": "Single points on those structures, each with a search for lower electronic states, in x2c-TZVPPall (quadruple zeta from K on) with added diffuse functions, and with no counterpoise correction. Open shells are unrestricted, and so is a singlet where that lowers it. Each species has the spin that is lowest in ωB97M-V, which is the main method. ωB97M(2) is a double hybrid.", "CCSD(T)": "On restricted Hartree–Fock orbitals, in x2c-TZVPPall, plus MP2's change on going to x2c-QZVPPall with added diffuse functions. Hf to Hg instead have cc-pwCVTZ-PP and cc-pwCVQZ-PP, with core potentials. The valence is correlated, with any shells just under it, and the rest is frozen. It isn't extrapolated to a complete basis.", "thermal_terms": "An ideal gas at 1 bar, of rigid rotors with PBE0-D3(BJ)'s unscaled harmonic vibrations. The entropy of modes under about 100 cm⁻¹ is damped by Grimme's formula. Only one conformer counts, so entropies and free energies of floppy molecules are rough. All the methods share these terms, and the spin–orbit shift.", "charges_and_bond_orders": "Intrinsic charges and spin populations come from the DFT code's own form of intrinsic atomic orbitals, and bond orders are Wiberg–Mayer indices in similar orbitals.", "spin_orbit_coupling": "Only degenerate radicals' first-order lowering is counted, from their PBE0 orbitals, or for a free atom from the DFT code's built-in PBE atom."}, "check_against_measurements": "On 36 measured main-group bond enthalpies (nearly all to H, halogens or alkyls, and none of them to Ga or In), ωB97M-V is off by a mean of 10 kJ/mol (3.1%), and passes the marks that were set beforehand. Its changes between like molecules are 18% off, and 40 of the 40 clear ones have the right sign. The other methods' mean errors are PBE0-D3(BJ) 4.7% on 39, r²SCAN-D4 5.4% on 39, ωB97M(2) 3.3%, CCSD(T) 3.3% on 38. Cases that the two ωB97M functionals were probably fitted to don't count for those.", "check_of_the_search": "Of 139 random reactions that were searched again, with 2.5 times the effort and other random starts, 0 of 263 species and 2 of 32 saddles came out over 4 kJ/mol lower. The largest fall in a barrier was 41 kJ/mol (13%). The reaction enthalpies moved by a mean of 0.1 kJ/mol (0.04%). That leaves out 1 whose repeat hadn't ended.", "products_less_reactants": {"enthalpy_at_298_K_kJ_per_mol": {"ωB97M-V": 391.9, "PBE0-D3(BJ)": 392.4, "r²SCAN-D4": 397.1, "ωB97M(2)": 402.2, "CCSD(T)": 406.0}, "agreement": "The 5 values agree on its sign. They span 14 kJ/mol, or 4% of ωB97M-V's.", "its_parts_kJ_per_mol": {"ωB97M-V electronic energy": 413.4, "spin–orbit shift": -15.4, "PBE0-D3(BJ) zero-point energy": -9.8, "heating to 298 K": 3.7}, "PBE0-D3(BJ)_entropy_at_298_K_J_per_mol_K": 123, "ωB97M-V_Gibbs_energy_at_1_bar_kJ_per_mol": {"298 K": 355, "500 K": 330, "700 K": 306}, "D3(BJ)_dispersion's_part_of_PBE0's_value_kJ_per_mol": 3.0}, "the_broken_bond_in_PBE0-D3(BJ)": {"ligand": "Br", "distances_Å": {"Zn–Br": 2.218}, "bond_order": 0.44, "relaxed_force_constant_N_per_m": 216, "ligand's_intrinsic_charge_e": -0.69, "ligand's_Bader_charge_e": -0.54, "electronic_energy_to_part_the_unrelaxed_fragments_kJ_per_mol": 417, "their_relaxation_afterwards_kJ_per_mol": {"the rest": -4, "the ligand": 0}}, "ceilings_on_the_rate": {"method": "A rough ceiling, as no path was searched: the equilibrium constant, times the rate at which the two products would rejoin if every collision of hard spheres 5 Å across did so, and at most kT/h. A barrier to rejoining, a change of spin or the need to line up makes the real rate lower, perhaps by powers of ten. It's the forward rate alone, in the high-pressure limit, so a small molecule at a reactor's pressure can be far slower, and a surface far faster. The rates aren't checked against measurements, and an error of 10 kJ/mol changes one 8-fold at 300 °C. The methods share their entropies, whose error can be tenfold too, and isn't in the spread.", "200 °C": {"log10_of_the_rate_per_s": {"ωB97M-V": -27.0, "PBE0-D3(BJ)": -27.1, "r²SCAN-D4": -27.6, "ωB97M(2)": -28.2, "CCSD(T)": -28.6}, "spread_across_methods_in_powers_of_ten": 1.6, "in_ωB97M-V": {"set_by": "the products' parting", "ΔH_kJ_per_mol": 392, "log10_of_the_prefactor_of_exp(−ΔH/RT)_per_s": 16.2}}, "300 °C": {"log10_of_the_rate_per_s": {"ωB97M-V": -19.5, "PBE0-D3(BJ)": -19.6, "r²SCAN-D4": -20.0, "ωB97M(2)": -20.5, "CCSD(T)": -20.8}, "spread_across_methods_in_powers_of_ten": 1.3, "in_ωB97M-V": {"set_by": "the products' parting", "ΔH_kJ_per_mol": 392, "log10_of_the_prefactor_of_exp(−ΔH/RT)_per_s": 16.2}}, "400 °C": {"log10_of_the_rate_per_s": {"ωB97M-V": -14.3, "PBE0-D3(BJ)": -14.3, "r²SCAN-D4": -14.7, "ωB97M(2)": -15.1, "CCSD(T)": -15.4}, "spread_across_methods_in_powers_of_ten": 1.1, "in_ωB97M-V": {"set_by": "the products' parting", "ΔH_kJ_per_mol": 392, "log10_of_the_prefactor_of_exp(−ΔH/RT)_per_s": 16.2}}}, "species": [{"species": "ZnHBr", "name": "bromohydridozinc", "formula": "HBrZn", "spin": "singlet", "starts_relaxed": {"by the learned potential": 8, "by DFT, until clearly higher": 3}, "in_PBE0-D3(BJ)": {"bonds_to_the_centre": [{"ligand": "H", "count": 1, "distances_Å": {"Zn–H": 1.508}, "bond_order": 0.64, "relaxed_force_constant_N_per_m": 237, "ligand's_intrinsic_charge_e": -0.44}, {"ligand": "Br", "count": 1, "distances_Å": {"Zn–Br": 2.218}, "bond_order": 0.44, "relaxed_force_constant_N_per_m": 216, "ligand's_intrinsic_charge_e": -0.69}], "angles_degrees": {"Br–Zn–H": [180]}, "centre's_charge_e": {"intrinsic": 1.13, "Bader": 0.83}, "dipole_moment_D": 1.54, "highest_filled_level_eV": -8.37, "orbital_gap_eV": 7.66, "zero_point_energy_kJ_per_mol": 19.2, "entropy_at_298_K_J_per_mol_K": 256, "strongest_harmonic_infrared_bands_[cm⁻¹,km/mol]": [[318, 20], [441, 115], [2014, 87]], "atoms_Å": "Zn 0.000 0.000 0.000; H -1.155 0.510 0.823; Br 1.700 -0.750 -1.211"}}, {"species": "ZnH", "name": "zinc monohydride", "formula": "HZn", "spin": "doublet", "⟨S²⟩_in_ωB97M-V": 0.756, "starts_relaxed": {"by the learned potential": 8, "by DFT, until clearly higher": 1}, "in_PBE0-D3(BJ)": {"bonds_to_the_centre": [{"ligand": "H", "count": 1, "distances_Å": {"Zn–H": 1.599}, "bond_order": 0.59, "relaxed_force_constant_N_per_m": 145, "ligand's_intrinsic_charge_e": -0.54}], "centre's_charge_e": {"intrinsic": 0.54, "Bader": 0.32}, "centre's_intrinsic_spin_population": 0.54, "dipole_moment_D": 0.49, "highest_filled_level_eV": -5.47, "orbital_gap_eV": 3.16, "zero_point_energy_kJ_per_mol": 9.4, "entropy_at_298_K_J_per_mol_K": 204, "strongest_harmonic_infrared_bands_[cm⁻¹,km/mol]": [[1575, 178]], "atoms_Å": "Zn 0.000 0.000 0.000; H -1.233 0.413 0.929"}}, {"species": "Br", "name": "bromine atom", "formula": "Br", "smiles": "[Br]", "spin": "doublet", "⟨S²⟩_in_ωB97M-V": 0.752}], "run_times": ["search over shapes, conformers and spins, with the learned potential OrbMol-v2, 2 runs (2 to 3 atoms): 12 to 16 s each on 4 vCPUs (AMD EPYC, Intel Xeon).", "PBE0-D3(BJ) relaxations and vibrations, in the DFT code, 3 runs (1 to 3 atoms): 7 to 95 s each on 4 vCPUs (AMD EPYC, Intel Xeon).", "single points in four functionals, with PBE0's charges and bond orders, in the DFT code, 3 runs (1 to 3 atoms): 12 to 42 s each on 4 vCPUs (AMD EPYC, Intel Xeon).", "CCSD(T) in a triple-zeta basis, and MP2 in a quadruple-zeta one, in the DFT code, 3 runs (1 to 3 atoms): 4 to 11 s each on 4 vCPUs (AMD EPYC).", "PBE0-D3(BJ) single points of the two unrelaxed fragments, in the DFT code (2 atoms): 4 s on 4 vCPUs (AMD EPYC)."]}